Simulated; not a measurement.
{"formula": "NbCo2", "space_group": "Fd-3m", "property": "relaxed structure and ground state", "method": {"name": "RPBE", "program": "dft", "in_general": "The crystal is relaxed with density functional theory in a plane-wave PAW code, using RPBE, a GGA functional, with spin. DFT starts from a learned potential's guess (PET-MAD or PET-OMat) where that lies near the starting structure, and from the starting structure too where the guess goes far. A few collinear magnetic orders are tried wherever a moment survives, and the relaxation keeps the starting symmetry unless such an order lowers it. All this is at 0 K, for perfectly ordered crystals, without zero-point energy, spin–orbit coupling, a Hubbard U or long-range dispersion forces."}, "structure": {"origin_choice": 2, "cell": {"a": 6.777}, "sites": [["Nb", "8a", 0.125, 0.125, 0.125], ["Co", "16d", 0.5, 0.5, 0.5]], "relaxed_in": "RPBE", "starting_structure": "a measured one from the Crystallography Open Database", "before_relaxation": {"space_group": "Fd-3m", "origin_choice": 2, "cell": {"a": 6.774}, "sites": [["Nb", "8a", 0.125, 0.125, 0.125], ["Co", "16d", 0.5, 0.5, 0.5]]}}, "values": {"volume_Å3_per_atom": 12.97, "density_g_per_cm3": 8.99, "formation_energy_eV_per_atom": -0.132, "band_gap_eV": 0.0, "magnetic_order": "ferromagnetic", "net_spin_moment_μB_per_formula_unit": 0.69, "largest_atomic_spin_moment_μB": 0.38}, "measured": ["Measured at an unlisted temperature: a = 6.774 Å (Pargeter and Hume-Rothery, Journal of the Less-Common Metals 12, 366, 1967; COD 1525052). The relaxed volume is 0.1% larger."], "notes_on_the_results": {"notes": ["Relaxed NbCo₂: space group Fd-3m, 6 atoms in the primitive cell, 12.97 Å³ per atom, 8.99 g/cm³", "Neighbours: Nb has 12 Co at 2.81 Å and 4 Nb at 2.93 Å. Co has 6 Co at 2.40 Å and 6 Nb at 2.81 Å [icosahedron].", "Formation energy: −0.132 eV per atom, from bcc Nb (space group Im-3m) and ferromagnetic hcp Co (space group P6_3/mmc).", "Magnetism: undecided, since the lowest states are too close to rank with confidence. One has opposed spins and no net moment, and the results here are for another, which is ferromagnetic, with a net moment of 0.69 μB per formula unit (μ₀M = 0.205 T). The moments within atomic spheres, whose radii are about 0.4 of each atom's shortest bond and so grow with it, are Nb −0.05, Co 0.38 μB. DFT often gives a metal weak moments that the real one lacks, so these may not be real.", "This is the lowest state found from seven collinear starts. On the structure relaxed from parallel spins, rougher runs with fewer k-points give the states these energies in meV per Co, by the share of Co–Co pairs that are opposed: parallel, 0; half at 4.79 Å (0.5 μB on only 1/4 of the Co), +1.4; no moments, +1.6. With each relaxed and with the full k-points, the best other state lies 1.8 meV per Co higher.", "Band gap (RPBE): none, so it is a metal. The density of states at the Fermi level, averaged over about 0.1 eV, is 1.60 per eV per atom. Its spin polarisation is 12%, in favour of the minority spin."]}, "run_times": {"this_calculation": ["RPBE single point, 10 runs: from 3 s (6 atoms, 432 k-points, light settings) to 69 s (12 atoms, 216 k-points, spin-polarised, light settings) on 4 vCPUs (AMD EPYC), summing to 2.6 min.", "RPBE relaxation (6 atoms, 8×8×8 k-mesh, spin-polarised, 6 steps): 9 s on 4 vCPUs (AMD EPYC).", "RPBE single point, 2 runs (spin-polarised, light settings): 9 s (6 atoms, 432 k-points) and 25 s (12 atoms, 256 k-points) on 4 vCPUs (AMD EPYC).", "RPBE single point (12 atoms, 864 k-points, spin-polarised): 20 s on 16 vCPUs (Intel Xeon).", "RPBE relaxation (12 atoms, 864 k-points, spin-polarised, 4 steps): 57 s on 16 vCPUs (Intel Xeon).", "RPBE single point with band energies (6 atoms, 12×12×12 k-mesh, bands at 108 k-points, spin-polarised): 21 s on 4 vCPUs (AMD EPYC).", "Together these used 35 vCPU-minutes."]}}